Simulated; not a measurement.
{"formula": "Sr6BiP2I3", "space_group": "C2/m", "property": "orbital make-up of the electronic states", "method": {"name": "r²SCAN+rVV10, with Löwdin's projections of the states", "program": "our DFT code", "known_error": "In our tests on 61 crystals, our DFT code and VASP agreed within 0.05 eV on a centre and 1 point on a share nine times in ten, but another choice of orbitals often changes a share by 10 to 60% of itself, and typically moves a centre by 0.1 eV, or by 0.3 for an early metal's d and 0.7 for a metal's p."}, "notes": ["Our DFT code projects the states on free atoms' orbitals, made orthogonal by Löwdin's method, and our own script averages over energy, so counts and shares are approximate.", "A shell's centre is the mean energy of the middle 80% of its filled states, over all its element's atoms, and its marks are the means around their 10% and 90% points. Its count includes its share of the bonds, so a formally empty shell has one too.", "Energies are from the valence-band top, and states are counted down to −17 eV. A shell may have gaps between its marks, so its centre is a mean and needn't be a level. Weight in a distant band can pull a mark far out, and the centre too.", "The shares of the highest filled and the lowest empty state are means over any states that are degenerate with them. Those within 0.3 eV can differ, since a flatter band nearby can outweigh that state.", "The rest of the states lies in shells that aren't named, such as most elements' outer s, or in no orbital, as between the atoms. Most metals' empty p shells aren't projected on, so their neighbours' counts and shares take in part of that weight.", "The empty d shell of Sr is projected on for the shares, and not for the counts.", "The d shell of Sr is wide enough to take in part of the neighbours' states, so its weight in the filled states can be too high.", "These states are calculated without spin–orbit coupling, which would split Bi 6p and I 5p.", "The remaining notes are on the crystal's structure and ground state.", "Without spin–orbit coupling, the gap in r²SCAN+rVV10 of a compound of Pb, Bi or Po can be far wider than the real one, as it is in PbTe and Bi₂Te₃.", "With spin–orbit coupling a gap in r²SCAN+rVV10 is usually too narrow, so it needn't be nearer the real one than the gap without."], "values": {"filled_shells": {"Bi 6s": {"electrons_per_atom": 1.8, "centre_eV": -9.63, "lower_mark_eV": -9.7, "upper_mark_eV": -9.5}, "Bi 6p": {"electrons_per_atom": 5.0, "centre_eV": -0.96, "lower_mark_eV": -1.8, "upper_mark_eV": -0.4}, "P 3p": {"electrons_per_atom": 5.0, "centre_eV": -1.39, "lower_mark_eV": -1.9, "upper_mark_eV": -0.9}, "I 5p": {"electrons_per_atom": 5.7, "centre_eV": -4.42, "lower_mark_eV": -5.0, "upper_mark_eV": -3.8}}, "shares_within_0.3_eV_of_the_valence_band_top_percent": {"Bi 6p": 65, "Sr 4d": 31, "I 5p": 1, "P 3p": 1, "the rest": 2}, "shares_within_0.3_eV_of_the_conduction_band_bottom_percent": {"Sr 4d": 92, "I 5p": 1, "P 3p": 1, "Bi 6p": 1, "the rest": 6}, "shares_of_the_highest_filled_state_percent": {"Bi 6p": 69, "Sr 4d": 28, "I 5p": 2, "the rest": 1}, "shares_of_the_lowest_empty_state_percent": {"Sr 4d": 95, "the rest": 5}}, "structure": {"cell": {"a": 20.537, "b": 4.621, "c": 9.469, "beta": 104.72}, "sites": [["Sr", "4i", 0.1632, 0, 0.1256], ["Sr", "4i", 0.1799, 0, 0.5551], ["Sr", "4i", 0.483, 0, 0.7577], ["Bi", "2a", 0, 0, 0], ["P", "4i", 0.331, 0, 0.6597], ["I", "2c", 0, 0, 0.5], ["I", "4i", 0.3342, 0, 0.1677]], "relaxed_in": "r²SCAN+rVV10", "starting_structure": "a calculated one from the Alexandria database"}, "ground_state": {"method": "r²SCAN+rVV10", "program": "our DFT code", "energy_above_hull_meV_per_atom": 19, "magnetic_order": "none"}, "run_times": {"this_property": ["Our DFT code, r²SCAN+rVV10 single point with density of states, 2 runs (12 atoms, 108 k-points, 864-point k-mesh for the density of states): 89 s to 2.0 min each on 16 vCPUs (Intel Xeon).", "Of these, the runs added for the analysis of the shells (methods run: r²SCAN+rVV10) used 24 vCPU-minutes.", "Of these, the runs added for the analysis of the band edges (methods run: r²SCAN+rVV10) used 33 vCPU-minutes.", "A calculation may also rest on runs that weren't added for it."]}}